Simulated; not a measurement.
{"formula": "Bi3AsS3", "space_group": "P2_1/m", "property": "band gap", "method": {"name": "HSE06, without phonons or spin–orbit coupling, but for the values that name the coupling", "program": "dft", "known_error": "In our tests on 56 compounds of Tl, Pb or Bi, HSE06 without spin–orbit coupling missed the measured gap by 0.5 eV on average, and was usually too wide."}, "notes": ["HSE06's band edges were sought on its k-mesh, at points where the ground state's bands lie at or near their edges, and where its own levels pointed to a narrower gap. So a place that symmetry doesn't fix is usually taken from those bands, and is only rough.", "The change that spin–orbit coupling makes to the gap is from HSE06 made self-consistent with it.", "In our tests on 16 gaps under 4 eV, HSE06 with the coupling was 0.2 eV narrower than measured on average, and it can be 1 eV narrower in an ionic crystal.", "Coordinates of k are in the reciprocal axes of the conventional cell."], "caution": "Some of these results are doubtful; see the notes after them.", "structure": {"cell": {"a": 8.153, "b": 4.124, "c": 11.46, "beta": 100.09}, "sites": [["Bi", "2e", 0.093, 0.25, 0.3542], ["Bi", "2e", 0.6017, 0.25, 0.352], ["Bi", "2e", 0.7271, 0.25, 0.9003], ["As", "2e", 0.663, 0.25, 0.6447], ["S", "2e", 0.0447, 0.25, 0.1235], ["S", "2e", 0.1647, 0.25, 0.628], ["S", "2e", 0.5217, 0.25, 0.1249]], "relaxed_in": "r²SCAN+rVV10", "starting_structure": "a calculated one from the Alexandria database"}, "values": {"band_gap_eV": 0.69, "gap_type": "indirect, but nearly direct", "valence_top_at": "near k = (0.1, 0, −0.29)", "conduction_bottom_at": "near k = (0.08, 0, −0.18)", "least_direct_gap_eV": 0.7, "least_direct_gap_at": "near k = (0.08, 0, −0.21)", "band_gap_with_spin_orbit_eV": 0.0}, "ground_state": {"method": "r²SCAN+rVV10", "program": "dft", "energy_above_hull_meV_per_atom": 66, "band_gap_eV": 0.55, "band_gap_with_spin_orbit_eV": 0.0, "magnetic_order": "none"}, "notes_on_the_results": {"notes": ["At their nearest, the two edges' k-points lie 0.06 Å⁻¹ apart.", "With the coupling, any gap is under 0.05 eV.", "The remaining notes are on the crystal's structure and ground state.", "The crystal's relaxation moved far from the starting structure."]}, "run_times": {"this_property": ["HSE06 single point with band energies (14 atoms, 48 k-points, bands at 6 k-points): 24 s on 32 vCPUs (AMD EPYC).", "HSE06 single point with band energies, 2 runs (14 atoms, bands at 6 k-points): 24 s (12 k-points) and 43 s (30 k-points) on 16 vCPUs (AMD EPYC).", "HSE06+SOC single point with band energies, 4 runs (14 atoms, 30 k-points): from 5.0 min (bands at 5 k-points) to 8.9 min (bands at 14 k-points) on 16 vCPUs (AMD EPYC), summing to 28 min.", "Together these used 8.0 vCPU-hours."]}}